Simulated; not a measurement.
{"formula": "LaYO2Te", "space_group": "I4mm", "property": "refractive index and optical absorption", "method": {"name": "r²SCAN by independent particles, moved to HSE06's gap, without excitons, local fields, phonons or spin–orbit coupling", "program": "dft", "known_error": "In our tests on 54 crystals with direct gaps over 1.2 eV, it missed the refractive index measured below the gap by 3% on average, while Abbe numbers were about a quarter too high, and absorption near the edge was often only half the measured."}, "notes": ["If p, d or f levels of Te form a band edge, spin–orbit coupling mixes them, which can shrink the spread between polarisations. r²SCAN misplaces the f levels of La, so the transitions from or to them are unreliable.", "The onsets share the error of HSE06's gap. In our tests on 150 semiconductors to which it gave 1 to 4 eV, HSE06 missed the measured gap by 0.3 eV on average, and was up to about 1 eV too narrow in ionic ones.", "Coordinates of k are in the reciprocal axes of the conventional cell.", "The remaining notes are on the crystal's structure and ground state.", "The gap in r²SCAN is typically 20 to 30% too narrow, by our tests."], "caution": "Some of these results are doubtful; see the notes after them.", "values": {"refractive_index_at_long_wavelengths": 2.49, "electronic_permittivity": 6.22, "refractive_index_at_589_nm": 2.68, "refractive_index_at_589_nm_by_polarisation": {"across c": 2.77, "along c": 2.49}, "birefringence_at_long_wavelengths": 0.188, "birefringence_at_589_nm": 0.284, "abbe_number": null, "onset_of_direct_absorption_at_1_per_μm_eV": 3.04, "onset_above_band_gap_eV": 0.78, "onset_of_direct_absorption_at_10_per_μm_eV": 3.11, "direct_absorption_at_589_nm_per_μm": 0, "efficiency_of_an_ideal_solar_cell_0.5_μm_thick_by_direct_absorption_percent": 2.9}, "structure": {"cell": {"a": 4.024, "c": 12.85}, "sites": [["La", "2a", 0, 0, 0], ["Y", "2a", 0, 0, 0.3224], ["O", "4b", 0, 0.5, 0.4023], ["Te", "2a", 0, 0, 0.6629]], "relaxed_in": "r²SCAN", "starting_structure": "a calculated one from the Alexandria database"}, "ground_state": {"method": "r²SCAN", "program": "dft", "energy_above_hull_meV_per_atom": 21, "magnetic_order": "none"}, "notes_on_the_results": {"notes": ["Every transition is moved up by 0.31 eV, which makes the least direct gap 3.04 eV, as in HSE06. The band gap in HSE06 is 2.26 eV, and without phonons nothing is absorbed between the two.", "The transition across r²SCAN's least direct gap, at the zone-boundary point k = (0, 0, 1), is allowed: its Kane energy 2|p|²/m is 5.44 eV, as a mean over polarisations (8.2 across c and 0.00 along c). That is summed over the 2 transitions within about 0.03 eV of the lowest.", "Some polarisation reaches 1 per μm at 3.04 eV, and at 3.58 eV all of them do, a spread of 0.54 eV. By axis, it is first reached at 3.04 eV across c and 3.58 eV along c.", "Up to 10 eV, the mean ε₂, smoothed by 0.1 eV, has peaks of 4.5 at 3.3 eV, 10 at 5.2 eV and 8.0 at 6.2 eV.", "The mean index rises by 0.1867 from 656 to 486 nm, for an Abbe number of 9.0, which doesn't count, since with phonons the crystal would absorb some of that light across its indirect gap.", "Sunlight (AM1.5G) offers 9.7 mA/cm² above the band gap of 2.26 eV, of which a film 500 nm thick on a mirror, with no reflection at its front, absorbs 1.7 by direct transitions. With only the radiative loss of a perfect absorber with that gap, a film's efficiency would be 2.9%. With so indirect a gap a real film also absorbs with a phonon's help, as silicon does, and could be far more efficient.", "Spin–orbit coupling, which is left out, narrows the least direct gap by 0.28 eV, and may move the onsets by as much."]}, "run_times": {"this_property": ["HSE06 single point with band energies (5 atoms, 147 k-points, bands at 5 k-points): 24 s on 16 vCPUs (AMD EPYC).", "r²SCAN single point with independent-particle optics, 2 runs (5 atoms, 147 k-points): 9 s (1 k-point for the optics, 27 empty bands) and 46 s (38 empty bands, k·p interpolation between the k-points) on 4 vCPUs (AMD EPYC).", "Together these used 10 vCPU-minutes."]}}